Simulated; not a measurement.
{"formula": "Ba6Sn2OS", "space_group": "Fm-3m", "property": "plasma frequency and Fermi velocity", "method": {"name": "r²SCAN+rVV10", "program": "The DFT code and BoltzTraP2 26.3.1", "known_error": "In our tests on 28 metals, its plasma frequencies missed the measured ones by 13% in the median and were mostly too high, most of all in the magnets Fe and FeSn, at 1.7 and 2.6 times the measured."}, "caution": "Some of these results are doubtful; see the notes after them.", "values": {"plasma_frequency_eV": null, "rms_fermi_velocity_1e5_m_per_s": null, "resistivity_times_mean_free_path_1e-16_ohm_m2": null}, "structure": {"cell": {"a": 11.356}, "sites": [["Ba", "24e", 0.2374, 0, 0], ["Sn", "8c", 0.25, 0.25, 0.25], ["O", "4a", 0, 0, 0], ["S", "4b", 0.5, 0.5, 0.5]], "relaxed_in": "r²SCAN+rVV10", "starting_structure": "a calculated one from the Alexandria database"}, "ground_state": {"method": "r²SCAN+rVV10", "program": "dft", "energy_above_hull_meV_per_atom": 89, "magnetic_order": "none"}, "notes_on_the_results": {"notes": ["BoltzTraP2 interpolated the bands from 2600 irreducible k-points. The sums over the Fermi surface are at 300 K, without spin–orbit coupling. The plasma frequency is Drude's, unscreened. All electrons are taken to have one mean free path λ, which isn't calculated. Correlations that make electrons heavier are left out. The figures below failed a check, so they are only a guide, and aren't given as values.", "The plasma frequency is 0.32 eV in all directions. The root-mean-square velocity is 3.24 × 10⁵ m/s. On their own k-mesh, these sums have 0.014 states per eV and atom at the Fermi level.", "The resistivity times λ is 1800 × 10⁻¹⁶ Ω m² in all directions. A product of over 999 isn't given as a value, since it is only rough, and the k-mesh's noise can make it far too low.", "With under 0.02 states per eV and atom at the Fermi level the sums are unsure, since the k-meshes may miss or misjudge such small pockets of carriers.", "The remaining notes are on the crystal's structure and ground state.", "The ground state's bands, in r²SCAN+rVV10, touch or overlap only slightly, and that functional can close a real gap."]}, "run_times": {"this_property": ["r²SCAN+rVV10 single point with band energies, 2 runs (10 atoms, 5×5×5 k-mesh): 11 s (bands at 16 k-points) and 13 s (bands at 29 k-points) on 4 vCPUs (AMD EPYC).", "r²SCAN+rVV10 single point with band energies, 12 runs (10 atoms, 5×5×5 k-mesh): from 10 s (bands at 72 k-points) to 52 s (bands at 1,300 k-points) on 16 vCPUs, summing to 4.7 min.", "BoltzTraP2, band interpolation and Boltzmann transport, 7 runs (10 atoms, 8 bands): from 2 s (16 irreducible k-points) to 88 s (2,600 irreducible k-points) on 4 vCPUs (AMD EPYC), summing to 2.0 min.", "Together these used 84 vCPU-minutes."]}}